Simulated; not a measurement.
{"formula": "SrAu4In6", "space_group": "I-42m", "property": "orbital make-up of the electronic states", "method": {"name": "r²SCAN, with Löwdin's projections of the states", "program": "our DFT code", "known_error": "In our tests on 61 crystals, our DFT code and VASP agreed within 0.05 eV on a centre and 1 point on a share nine times in ten, but another choice of orbitals often changes a share by 10 to 60% of itself, and typically moves a centre by 0.1 eV, or by 0.3 for an early metal's d and 0.7 for a metal's p."}, "notes": ["Our DFT code projects the states on free atoms' orbitals, made orthogonal by Löwdin's method, and our own script averages over energy, so counts and shares are approximate.", "A shell's centre is the mean energy of the middle 80% of its filled states, over all its element's atoms, and its marks are the means around their 10% and 90% points. Its count includes its share of the bonds, so a formally empty shell has one too.", "Energies are from the Fermi level, and states are counted down to −12 eV, or −17 for In 5s and In 5p. A shell may have gaps between its marks, so its centre is a mean and needn't be a level. Weight in a distant band can pull a mark far out, and the centre too.", "Densities of states are of both spins, and are converged to about 5%, except beside narrow peaks and in dips. Those at the Fermi level are averaged over about 0.1 eV, so beside a steep edge they take in its tail.", "The rest of the states lies in shells that aren't named, such as most elements' outer s, or in no orbital, as between the atoms. Most metals' empty p shells aren't projected on, so their neighbours' counts and shares take in part of that weight.", "The empty d shell of Sr is projected on for the shares, and not for the counts.", "The d shell of Sr is wide enough to take in part of the neighbours' states, so its weight at the Fermi level can be too high.", "These states are calculated without spin–orbit coupling, which would split Au 5d and In 5p."], "structure": {"cell": {"a": 7.386, "c": 10.211}, "sites": [["Sr", "2a", 0, 0, 0], ["Au", "8i", 0.2109, 0.2109, 0.4057], ["In", "4c", 0, 0.5, 0], ["In", "8i", 0.1593, 0.1593, 0.6788]], "relaxed_in": "r²SCAN", "starting_structure": "a calculated one from the Alexandria database"}, "values": {"filled_shells": {"Au 5d": {"electrons_per_atom": 9.6, "centre_eV": -5.12, "lower_mark_eV": -6.1, "upper_mark_eV": -4.2}, "In 5s": {"electrons_per_atom": 1.4, "centre_eV": -5.43, "lower_mark_eV": -8.4, "upper_mark_eV": -1.4}, "In 5p": {"electrons_per_atom": 2.1, "centre_eV": -3.18, "lower_mark_eV": -7.1, "upper_mark_eV": -0.5}}, "states_at_the_fermi_level_per_eV_per_atom": 0.42, "mean_states_per_eV_per_atom_in_ranges_from_the_fermi_level": {"−1.5 to 0 eV": 0.39, "−0.3 to 0 eV": 0.46, "0 to 0.3 eV": 0.31, "0 to 1.5 eV": 0.44}, "shares_at_the_fermi_level_percent": {"In 5p": 58, "In 5s": 17, "Au 5d": 9, "Sr 4d": 8, "the rest": 9}, "states_at_the_fermi_level_per_eV_per_atom_of_its_element": {"Sr 4d": 0.34, "Au 5d": 0.099, "In 5s": 0.13, "In 5p": 0.44}}, "ground_state": {"method": "r²SCAN", "program": "our DFT code", "energy_above_hull_meV_per_atom": 115, "magnetic_order": "none"}, "notes_on_the_results": {"notes": ["Within 1.5 eV of the Fermi level the density of states, per eV and atom and averaged over about 0.1 eV, is highest (0.55) at +0.95 eV. Within 1.5 eV of the Fermi level it is lowest (0.24) at −0.50 eV."]}, "run_times": {"this_property": ["Our DFT code, r²SCAN single point with density of states, 2 runs (11 atoms, 7×7×7 k-mesh, 13×13×13 k-mesh for the density of states): 49 s to 2.0 min each on 16 vCPUs.", "Of these, the runs added for the analysis of the shells (methods run: r²SCAN) used 13 vCPU-minutes.", "Of these, the runs added for the analysis of the Fermi level (methods run: r²SCAN) used 32 vCPU-minutes.", "A calculation may also rest on runs that weren't added for it."]}}